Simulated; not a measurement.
{"formula": "MgHg2S3", "space_group": "Cmc2_1", "property": "self-trapping of a carrier as a small polaron", "of": {"carrier": "electron"}, "method": {"name": "r²SCAN+rVV10 supercell at one k-point, searched from several distortions in PBEsol, with the carrier's self-interaction avoided by taking its energy from an orbital of the distorted, neutral cell and its forces from a run with a twentieth of it", "program": "VASP 6.6.1, with our DFT code for the permittivities", "known_error": "In 34 cases in oxides and halides, of which only three were free holes, it agreed with measurement on whether a carrier traps itself."}, "notes": ["A starting distortion around a single atom was calculated for Hg, and for no other element.", "The values leave out spin–orbit coupling.", "The remaining notes are on the crystal's structure and ground state.", "Without spin–orbit coupling, a narrow gap in r²SCAN+rVV10 of a compound of Sb, Te, Hg or Tl can be too wide as well as too narrow."], "values": {"trapping_energy_eV": 0.0}, "structure": {"cell": {"a": 12.297, "b": 7.113, "c": 6.719}, "sites": [["Mg", "4a", 0, 0.1656, 0], ["Hg", "8b", 0.1652, 0.3282, 0.4989], ["S", "4a", 0, 0.1514, 0.3625], ["S", "8b", 0.1608, 0.3306, 0.8799]], "relaxed_in": "r²SCAN+rVV10", "starting_structure": "a calculated one from the Alexandria database"}, "ground_state": {"method": "r²SCAN+rVV10", "program": "our DFT code", "energy_above_hull_meV_per_atom": 53, "magnetic_order": "none"}, "notes_on_the_results": {"notes": ["The supercell has 48 atoms, and its images lie 9.8 Å apart. In that cell, at one mean-value k-point, away from Γ, VASP relaxed two starting distortions with PBEsol, in which none bound the electron, and then the likeliest of them with r²SCAN+rVV10. In r²SCAN+rVV10, at that k-point, the undistorted cell's lowest empty orbital is 58% on S and 40% on Hg, counting only what lies within spheres about the atoms, which would miss much of it if it is s-like.", "No self-trapped electron was found. From the likeliest starting structure it spread too far to count as localised in both functionals, even when the forces that it exerts on the atoms were artificially increased. So the trapping energy is given as 0. A large polaron, wider than the cell, isn't ruled out."]}, "run_times": {"this_property": ["Our DFT code, r²SCAN single point, 2 runs (12 atoms): 12 s (36 k-points) and 14 s (128 k-points) on 4 vCPUs (AMD EPYC).", "Our DFT code, r²SCAN single point with band energies, 2 runs (12 atoms, 36 k-points): 11 s (bands at 4 k-points) and 29 s (bands at 57 k-points) on 4 vCPUs (AMD EPYC).", "Our DFT code, r²SCAN DFPT Γ-point phonons, permittivity and Born charges with their ground state (12 atoms, 96 k-points, 288-point k-mesh for the density and further k-points of its own for the field's response): 2.7 min on 16 vCPUs (AMD EPYC).", "pydefect, finite-size charge corrections: 2 s on 4 vCPUs (AMD EPYC)."]}}